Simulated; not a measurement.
{"material": "amorphous Sn₆₄Ga₂₇Mg₉ oxide", "nominal_atomic_percent": {"Ga": 9.73, "Mg": 3.24, "O": 63.96, "Sn": 23.06}, "how_its_cells_were_made": "The learned potential PET-MAD-S 1.6 cooled 6 melts of about 101 atoms (starting temperature 3400 to 4000 K) at 75 to 89 K/ps, with its pressure corrected to DFT's, to 45% of their starting temperature, and then to 300 K in a few ps. VASP, in r²SCAN+rVV10 without spin, then relaxed each glass's atoms and volume at 0 K. Springs kept the hot anions from pairing. So fast a quench leaves more disorder than a real glass has, and the composition may really crystallise or unmix.", "cell": "Number 5 of 6. One cell's values scatter about the glass's.", "atoms_in_the_cell": {"Ga": 10, "Mg": 3, "O": 66, "Sn": 24}, "structure": {"method": "A learned potential's quench, last relaxed in r²SCAN+rVV10 by our DFT code.", "cubic_cell_side_angstrom": 10.833, "positions_angstrom": {"Ga": [[4.74, 4.25, 0.84], [2.23, 2.17, 1.12], [8.43, 9.0, 7.86], [4.24, 2.29, 3.54], [4.86, 1.46, 10.25], [8.95, 5.17, 7.37], [7.18, 1.89, 4.64], [0.72, 10.65, 2.66], [5.75, 4.25, 6.22], [7.28, 3.76, 9.82]], "Mg": [[4.17, 1.65, 6.55], [1.86, 5.59, 0.5], [0.32, 7.84, 6.64]], "O": [[5.76, 0.05, 9.35], [5.03, 5.95, 5.79], [4.48, 7.64, 8.34], [7.71, 2.37, 8.65], [10.14, 9.17, 2.97], [1.64, 7.19, 9.99], [7.25, 8.45, 9.45], [10.16, 6.53, 7.79], [3.24, 7.27, 4.5], [9.99, 8.98, 8.93], [2.97, 1.37, 10.41], [1.78, 3.14, 8.28], [8.12, 6.27, 1.08], [2.81, 0.46, 7.3], [9.65, 9.06, 6.33], [0.14, 0.58, 1.12], [2.44, 0.83, 2.36], [5.54, 4.86, 8.09], [4.07, 9.01, 10.77], [3.48, 1.09, 4.79], [10.54, 1.49, 9.54], [7.59, 5.16, 6.01], [5.75, 1.23, 3.6], [1.44, 9.82, 4.44], [8.69, 3.48, 0.29], [1.26, 6.44, 2.28], [10.62, 4.53, 5.58], [5.59, 6.14, 10.54], [5.04, 3.83, 4.28], [10.68, 5.43, 10.63], [5.99, 6.54, 3.53], [2.56, 5.68, 7.32], [6.4, 4.55, 1.83], [4.68, 2.18, 8.45], [6.24, 2.46, 6.19], [0.51, 7.19, 4.8], [8.04, 8.2, 4.11], [9.26, 5.96, 3.26], [8.85, 2.11, 5.89], [4.4, 9.4, 3.17], [1.44, 10.1, 9.68], [4.08, 5.86, 1.84], [5.28, 0.35, 0.96], [1.16, 2.41, 5.26], [10.01, 8.26, 0.55], [8.19, 0.02, 7.72], [6.9, 8.54, 1.55], [5.78, 3.06, 10.63], [8.36, 10.76, 0.08], [5.34, 0.06, 6.52], [2.25, 4.76, 4.34], [1.15, 3.46, 0.56], [8.22, 2.95, 3.54], [7.49, 10.82, 4.73], [1.84, 9.19, 1.86], [7.9, 5.35, 9.01], [10.4, 0.67, 4.06], [0.28, 0.68, 7.18], [7.42, 7.53, 7.17], [3.73, 3.03, 1.92], [10.55, 3.74, 2.82], [9.92, 3.68, 8.15], [2.18, 8.46, 7.26], [3.71, 3.54, 6.5], [3.37, 4.56, 10.38], [5.37, 8.47, 5.6]], "Sn": [[6.64, 9.83, 10.83], [10.46, 7.14, 9.72], [9.2, 9.84, 4.62], [1.67, 1.09, 8.79], [9.45, 1.67, 7.74], [1.74, 8.04, 3.46], [6.85, 7.05, 5.27], [8.41, 4.41, 2.1], [6.32, 6.73, 8.8], [3.69, 4.1, 8.5], [4.14, 5.54, 3.83], [6.45, 1.06, 7.79], [2.81, 8.59, 9.26], [10.1, 2.67, 4.46], [8.9, 7.75, 2.2], [10.47, 3.52, 10.15], [1.76, 4.12, 6.25], [3.71, 7.36, 6.49], [1.67, 0.52, 5.64], [10.22, 10.22, 10.6], [5.41, 10.28, 4.62], [0.34, 5.45, 3.77], [3.62, 10.16, 1.54], [6.11, 6.63, 1.53]]}}, "density": {"method": "The volume that VASP's r²SCAN+rVV10 gave after the learned potential's quench.", "known_error": "It was 4% from the measured density (root mean square) in 45 oxide glasses and dense films.", "g_per_cm3": 6.11}, "thermal_conductivity": {"method": "Calculated by the harmonic theory of Allen and Feldman, in r²SCAN+rVV10 without spin, by our plane-wave PAW DFT code. That relaxed the cell's atoms again at its volume, to 0.003 eV/Å, and found its force constants by perturbation theory, at 500 eV and Γ. They were interpolated to 4×4×4 wavevectors, with the long-ranged forces of the Born charges. A mode's diffusivity sums its couplings to the others by the heat flux, and we gave that sum's delta function a Gaussian's standard deviation of 1.1 meV, which is four spacings of the lower half of the modes. The modes have Bose–Einstein statistics, and the structure is frozen at every temperature. Anharmonicity, the long free paths of sound waves, any electrons' heat and a film's interfaces are left out.", "known_error": "It usually reads low, and it failed its check on films. For about 55 bulk oxide glasses at room temperature, it gave a median 0.8 of the measured value, and 0.65 to 1.1 for eight in ten. About a quarter of those were measured as diffusivities, which we multiplied by our own heat capacities. For 19 oxide and nitride films the median was 0.8 too, but that range was 0.5 to 1.6, and it predicted the changes between one laboratory's films no better than assuming none. In–Zn and In–Ga–Zn oxides read 0.45 to 0.75, and no oxide of Hf or Zr could be checked. Other temperatures are nearly unchecked, and the cold values can be much lower still, as Si₃N₄'s was at 100 K.", "at_300_k_w_per_m_k": 0.809, "along_x_y_and_z_at_300_k_w_per_m_k": [0.793, 0.828, 0.805], "by_temperature_w_per_m_k": {"100 K": 0.418, "150 K": 0.57, "200 K": 0.678, "250 K": 0.755, "300 K": 0.809, "400 K": 0.876, "500 K": 0.913, "600 K": 0.935}}, "dielectric_response": {"method": "Perturbation theory in r²SCAN+rVV10 by our DFT code, on a shifted 2×2×2 mesh, with the ions' part from the harmonic modes at Γ. One soft mode can dominate that part in a cell.", "known_error": "These weren't themselves checked against measurements. In 356 oxide cells both constants were a median 2% above those of a method in VASP, whose static constant erred by about 25% against measured oxides. That one was 1.6 to 1.8 times too high for five of nine films with much La or Zr, and only 0.4 to 0.6 of the four highest measured constants, those of Nb₂O₅, SrTa₂O₆, LaLuO₃ and a bismuth borate.", "electronic_dielectric_constant": 4.07, "static_dielectric_constant": 14.0, "mean_born_charges_e": {"Ga": 3.15, "Mg": 2.14, "O": -2.04, "Sn": 4.02}}, "run_times": ["r²SCAN+rVV10 relaxation, perturbation theory with a field and Allen–Feldman sums in our DFT code (103 atoms): 791 s on 16 vCPUs (AMD EPYC)."]}